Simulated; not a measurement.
{"material": "amorphous SiO₂/largely crystalline HfO₂ with an oxide layer of 75% Ge and 25% Nb", "family": "dipole layers between amorphous silica and largely crystalline hafnia", "design": {"dopant": "Nb", "codopant": "Ge", "share": 75}, "added_cations_1e14_per_cm2": {"Ge": 5.44, "Nb": 1.81}, "method": "Learned potentials made this structure. NEP89 quenched the two films, and PET-MAD relaxed them, and then, with every mass set to 25 u, melted the middle of the stack at 5000 K, held it at 3200 K for 4.5 ps, cooled it to 1400 K in 9 ps and then to 100 K, and relaxed it. r²SCAN at 500 eV (PAW, Γ point, dipole correction) then relaxed it for up to 12 steps, towards 0.12 eV/Å. Atoms tagged 0 stayed where the potentials put them, and those tagged 2 moved as one body. The undoped stacks' and crystalline oxides' values were calculated beforehand in the DFT code, with the same PAW files. A threshold shift is the vacuum step of a blank, which is the same stack with a layer of HfO₂, less this stack's.", "check_against_measurements": "This method missed its check: for six elements, differences between mean shifts were 0.32 V off, where 0.25 was allowed and predicting no change gives 0.44. That supports a large change's direction, and not its size. The other quantities are unchecked. No measured shift was compared for Ge. No measured shift was compared for Nb.", "limits": "There is no silicon channel, gate metal or fixed charge, and the layer was put at the interface by hand. The potentials have no explicit long-range electrostatics. PET-MAD's energies favour large dipoles more than r²SCAN's do, so it probably exaggerates differences between layers. The slab's free faces can set its gap. The melt's height is fixed by an assumed volume for each oxide, which the added thickness mostly repeats.", "note": "This is one small glass. Its step scatters from glass to glass by 0.6 to 1.2 V, depending on the layer, so only the mean of many is a prediction. A state's shares are as the DFT code divides it among the atoms, and another division would give other shares.", "zero_of_the_shifts": "The blank only adds HfO₂ to HfO₂, which should shift nothing, yet its vacuum step lies 0.26 ± 0.05 V from that of the stack with no layer, for an unknown cause. So the zero of these shifts is unsure by about that much, and those from the blank were mostly more negative than the measured ones. This layer's mean shift is negative from the blank and positive from the stack with no layer, so the calculation doesn't show which way it moves a threshold.", "threshold_shift_of_all_cells_V": {"mean": -0.084, "standard_error": 0.078, "cells": 128, "mean_from_the_stack_with_no_layer": 0.18}, "r2SCAN": {"vacuum_step_hafnia_less_silica_eV": -1.782, "slab_gap_eV": 3.593, "highest_filled_state_shares": {"O": 0.95, "Si": 0.0, "Hf": 0.05, "Ge": 0.0, "Nb": 0.0}, "lowest_empty_state_shares": {"O": 0.33, "Si": 0.0, "Hf": 0.03, "Ge": 0.04, "Nb": 0.59}, "threshold_shift_V": 0.806, "largest_force_left_eV_per_angstrom": 0.064, "dopants": {"Ge": {"effective_coordination_number": 4.09, "oxygen_bond_angstrom": 1.761, "share_of_its_oxygens_on_Si": 0.43, "share_of_its_oxygens_on_Hf": 0.29}, "Nb": {"effective_coordination_number": 4.82, "oxygen_bond_angstrom": 1.929, "share_of_its_oxygens_on_Si": 0.22, "share_of_its_oxygens_on_Hf": 0.22}}, "Si_O_Si_bridges": 42, "oxygens_on_one_Si": 12, "O_O_bonds": 0}, "structure_from_the_learned_potentials": {"cell_angstrom": [10.5, 10.5, 30.0], "elements": "O O O O O O Si O Si Si Si O O O O O Si Si Si O O O O O O Si Si Si O O O Si O O O O Si O O O O Si O O O O Si Si O O Si Si O O Si O O O O O Si Si Si Si O O O Si O O O Si O O Hf O O Hf O Hf O O O Hf O Hf O O O O Hf O Hf Hf Hf Hf O O O O O O Hf O O O Hf O Hf O O O O Hf O O Hf Hf O O O Hf O O Hf O Hf O O O Hf Hf O O O Hf Hf O O O O Hf O O O Ge O O O O Ge O O Ge O Nb O O O O Nb O Ge Ge O O O O Ge", "tags": "1011100110110100010100100110001000010111100100001000111100111110010101012111221222212211122121112112112221111211222212122112211221112212211122211111111111111111111111111", "positions_angstrom": [[7.787, 2.248, 10.49], [5.072, 6.774, 6.764], [5.775, 5.979, 10.167], [7.995, 4.568, 11.971], [1.297, 8.362, 12.009], [7.881, 7.636, 6.426], [1.552, 8.604, 6.769], [6.466, 8.417, 11.126], [4.198, 5.762, 10.028], [4.148, 9.952, 6.601], [7.536, 9.627, 11.141], [3.483, 7.117, 10.618], [2.979, 3.093, 6.671], [3.074, 2.579, 12.259], [3.766, 5.393, 8.493], [9.77, 1.144, 8.858], [4.413, 2.364, 6.902], [4.021, 7.556, 15.854], [8.202, 1.289, 9.262], [3.921, 4.496, 10.951], [1.189, 4.68, 8.252], [5.832, 3.13, 6.594], [1.665, 0.589, 12.426], [2.469, 7.542, 7.633], [9.342, 5.638, 5.705], [1.994, 7.11, 11.278], [3.209, 0.99, 12.154], [9.357, 4.074, 6.152], [6.7, 7.83, 8.618], [0.802, 9.751, 7.632], [1.068, 6.702, 10.043], [0.252, 5.694, 9.113], [4.373, 0.968, 6.054], [9.897, 6.681, 8.113], [2.63, 5.498, 6.17], [8.229, 6.701, 10.384], [3.447, 0.871, 9.055], [7.985, 2.164, 13.17], [0.519, 10.004, 10.306], [6.837, 0.279, 12.044], [6.647, 5.336, 17.248], [7.42, 2.819, 6.874], [1.883, 1.278, 8.872], [0.481, 5.122, 17.254], [0.444, 3.66, 6.064], [4.423, 2.023, 8.49], [1.805, 4.212, 6.796], [0.62, 0.262, 8.872], [2.768, 6.911, 16.636], [3.784, 10.035, 8.194], [9.432, 7.019, 6.573], [6.34, 7.835, 7.04], [3.656, 8.902, 15.091], [9.854, 4.795, 10.094], [6.76, 7.225, 10.083], [2.14, 5.968, 12.456], [8.34, 2.939, 5.466], [7.462, 1.465, 7.807], [4.784, 6.486, 14.919], [3.702, 0.561, 10.661], [4.302, 3.594, 12.215], [8.992, 5.591, 11.216], [4.963, 4.851, 14.982], [3.541, 6.37, 7.218], [8.438, 3.956, 7.55], [7.702, 10.3, 9.679], [2.795, 9.296, 5.896], [7.004, 1.877, 11.898], [5.598, 9.187, 6.476], [8.991, 9.023, 11.52], [0.24, 7.899, 6.029], [0.061, 9.425, 11.772], [7.808, 3.078, 22.516], [4.451, 0.88, 16.441], [10.141, 4.637, 19.186], [8.78, 3.065, 19.011], [7.807, 10.079, 22.517], [3.969, 1.324, 23.013], [1.441, 5.134, 19.934], [1.303, 6.573, 24.108], [7.851, 1.326, 24.473], [10.335, 6.575, 22.714], [10.334, 3.075, 22.716], [7.332, 3.102, 20.373], [2.598, 4.824, 24.484], [1.304, 3.073, 24.109], [9.369, 6.525, 19.091], [3.812, 8.349, 20.868], [8.969, 1.242, 20.875], [7.851, 4.825, 24.471], [6.558, 3.072, 24.103], [1.401, 8.028, 20.128], [9.221, 4.824, 23.001], [9.967, 1.362, 19.063], [2.53, 3.18, 20.392], [7.474, 10.209, 20.417], [0.157, 1.323, 24.529], [8.94, 4.832, 20.9], [5.267, 7.967, 16.916], [5.411, 1.322, 24.534], [8.011, 6.795, 15.734], [0.321, 8.035, 17.343], [1.304, 10.072, 24.109], [0.157, 4.824, 24.53], [2.557, 6.577, 22.527], [6.534, 4.462, 14.706], [4.735, 1.207, 18.386], [6.486, 4.987, 19.985], [2.469, 9.916, 20.397], [10.334, 10.073, 22.718], [10.244, 1.988, 14.614], [6.391, 1.377, 20.74], [5.082, 10.073, 22.721], [6.558, 6.572, 24.102], [2.598, 1.327, 24.485], [5.41, 8.322, 24.534], [5.14, 8.452, 19.162], [9.221, 1.324, 23.001], [1.91, 0.549, 15.251], [2.556, 3.078, 22.526], [7.808, 6.577, 22.516], [7.744, 6.631, 20.386], [3.777, 4.744, 20.921], [2.599, 8.326, 24.483], [3.97, 8.323, 23.012], [1.365, 4.152, 14.937], [5.031, 4.517, 18.355], [5.411, 4.823, 24.534], [7.85, 8.325, 24.471], [6.064, 2.781, 18.584], [2.79, 6.514, 20.408], [10.181, 8.524, 19.141], [0.156, 8.322, 24.531], [5.082, 3.073, 22.721], [4.266, 6.495, 18.985], [6.558, 10.072, 24.103], [9.222, 8.323, 23.001], [0.137, 3.688, 12.56], [6.101, 10.24, 18.793], [6.416, 8.366, 20.726], [5.082, 6.572, 22.72], [3.969, 4.823, 23.013], [2.556, 10.079, 22.527], [10.19, 10.021, 13.294], [8.995, 8.378, 20.863], [6.836, 7.068, 16.998], [3.625, 9.885, 18.772], [3.363, 1.291, 20.717], [0.352, 2.163, 17.338], [4.12, 0.472, 13.421], [1.012, 6.682, 16.537], [4.425, 4.358, 16.416], [9.243, 4.595, 14.477], [8.966, 3.554, 13.035], [0.612, 6.698, 14.847], [0.73, 5.35, 13.494], [5.654, 2.735, 11.976], [0.813, 10.394, 19.45], [4.26, 4.322, 13.644], [8.749, 3.805, 16.67], [0.004, 3.332, 15.979], [7.105, 7.672, 18.582], [7.859, 4.967, 15.705], [0.755, 0.714, 13.948], [0.668, 2.777, 19.928], [8.853, 10.127, 18.804], [3.553, 3.036, 18.675], [9.928, 6.251, 12.374], [3.615, 0.15, 15.086]]}, "structure_after_r2SCAN": {"cell_angstrom": [10.5, 10.5, 30.0], "elements": "O O O O O O Si O Si Si Si O O O O O Si Si Si O O O O O O Si Si Si O O O Si O O O O Si O O O O Si O O O O Si Si O O Si Si O O Si O O O O O Si Si Si Si O O O Si O O O Si O O Hf O O Hf O Hf O O O Hf O Hf O O O O Hf O Hf Hf Hf Hf O O O O O O Hf O O O Hf O Hf O O O O Hf O O Hf Hf O O O Hf O O Hf O Hf O O O Hf Hf O O O Hf Hf O O O O Hf O O O Ge O O O O Ge O O Ge O Nb O O O O Nb O Ge Ge O O O O Ge", "tags": "1011100110110100010100100110001000010111100100001000111100111110010101012111221222212211122121112112112221111211222212122112211221112212211122211111111111111111111111111", "positions_angstrom": [[7.816, 2.247, 10.494], [5.072, 6.774, 6.764], [5.828, 5.953, 10.128], [8.041, 4.584, 12.027], [1.359, 8.336, 11.978], [7.881, 7.636, 6.426], [1.552, 8.604, 6.769], [6.49, 8.411, 11.124], [4.249, 5.728, 10.024], [4.148, 9.952, 6.601], [7.573, 9.612, 11.147], [3.534, 7.086, 10.603], [2.979, 3.093, 6.671], [3.162, 2.576, 12.313], [3.766, 5.393, 8.493], [9.77, 1.144, 8.858], [4.413, 2.364, 6.902], [4.275, 7.469, 15.887], [8.202, 1.289, 9.262], [4.022, 4.473, 10.98], [1.189, 4.68, 8.252], [5.832, 3.13, 6.594], [1.74, 0.584, 12.468], [2.469, 7.542, 7.633], [9.342, 5.638, 5.705], [2.046, 7.075, 11.259], [3.272, 0.988, 12.168], [9.357, 4.074, 6.152], [6.7, 7.83, 8.618], [0.802, 9.751, 7.632], [1.097, 6.682, 10.037], [0.252, 5.694, 9.113], [4.373, 0.968, 6.054], [9.897, 6.681, 8.113], [2.63, 5.498, 6.17], [8.257, 6.715, 10.419], [3.447, 0.871, 9.055], [8.125, 2.118, 13.147], [0.547, 10.011, 10.315], [6.898, 0.26, 12.068], [6.818, 5.234, 17.304], [7.42, 2.819, 6.874], [1.883, 1.278, 8.872], [0.779, 5.037, 17.3], [0.444, 3.66, 6.064], [4.423, 2.023, 8.49], [1.805, 4.212, 6.796], [0.62, 0.262, 8.872], [2.984, 6.874, 16.64], [3.784, 10.035, 8.194], [9.432, 7.019, 6.573], [6.34, 7.835, 7.04], [3.985, 8.779, 15.03], [9.859, 4.804, 10.108], [6.787, 7.22, 10.08], [2.202, 5.928, 12.43], [8.34, 2.939, 5.466], [7.462, 1.465, 7.807], [5.06, 6.352, 15.032], [3.725, 0.58, 10.656], [4.4, 3.579, 12.257], [9.027, 5.606, 11.25], [5.151, 4.711, 15.065], [3.541, 6.37, 7.218], [8.438, 3.956, 7.55], [7.716, 10.298, 9.688], [2.795, 9.296, 5.896], [7.085, 1.853, 11.92], [5.598, 9.187, 6.476], [9.028, 9.015, 11.526], [0.24, 7.899, 6.029], [0.107, 9.386, 11.766], [8.039, 2.92, 22.582], [4.655, 0.735, 16.406], [10.395, 4.485, 19.204], [9.022, 2.899, 19.066], [8.038, 9.921, 22.583], [4.2, 1.166, 23.08], [1.697, 4.973, 19.96], [1.534, 6.415, 24.175], [8.082, 1.168, 24.54], [10.566, 6.417, 22.781], [10.566, 2.917, 22.783], [7.587, 2.951, 20.43], [2.829, 4.666, 24.551], [1.535, 2.915, 24.175], [9.622, 6.376, 19.155], [4.052, 8.203, 20.927], [9.226, 1.093, 20.936], [8.082, 4.667, 24.538], [6.789, 2.914, 24.169], [1.654, 7.882, 20.176], [9.452, 4.666, 23.067], [10.229, 1.229, 19.122], [2.777, 3.013, 20.466], [7.731, 10.063, 20.472], [0.388, 1.165, 24.595], [9.197, 4.675, 20.95], [5.482, 7.889, 16.988], [5.642, 1.164, 24.6], [8.184, 6.676, 15.779], [0.54, 7.939, 17.392], [1.535, 9.914, 24.175], [0.388, 4.667, 24.597], [2.788, 6.419, 22.593], [6.712, 4.258, 14.819], [5.02, 1.051, 18.34], [6.733, 4.837, 20.049], [2.72, 9.784, 20.467], [10.565, 9.915, 22.784], [10.424, 1.85, 14.737], [6.65, 1.228, 20.786], [5.313, 9.915, 22.788], [6.789, 6.414, 24.168], [2.829, 1.169, 24.552], [5.642, 8.164, 24.6], [5.38, 8.323, 19.235], [9.452, 1.166, 23.068], [2.07, 0.301, 15.278], [2.787, 2.92, 22.592], [8.04, 6.419, 22.582], [7.996, 6.472, 20.442], [4.018, 4.586, 20.975], [2.83, 8.168, 24.549], [4.201, 8.165, 23.078], [1.509, 4.081, 14.907], [5.248, 4.36, 18.429], [5.642, 4.665, 24.6], [8.081, 8.167, 24.537], [6.323, 2.644, 18.606], [3.026, 6.361, 20.463], [10.434, 8.39, 19.209], [0.388, 8.164, 24.597], [5.313, 2.915, 22.788], [4.497, 6.355, 19.04], [6.789, 9.914, 24.17], [9.453, 8.165, 23.067], [0.211, 3.651, 12.568], [6.368, 10.096, 18.827], [6.658, 8.225, 20.789], [5.313, 6.414, 22.786], [4.2, 4.665, 23.079], [2.787, 9.921, 22.593], [10.288, 9.93, 13.317], [9.242, 8.226, 20.926], [7.035, 6.97, 17.052], [3.889, 9.801, 18.85], [3.573, 1.141, 20.87], [0.61, 2.153, 17.423], [4.216, 0.434, 13.398], [1.232, 6.6, 16.566], [4.599, 4.204, 16.493], [9.365, 4.485, 14.529], [9.042, 3.552, 13.036], [0.767, 6.623, 14.889], [0.822, 5.305, 13.504], [5.741, 2.706, 12.025], [1.068, 10.253, 19.514], [4.418, 4.286, 13.699], [9.021, 3.818, 16.802], [0.213, 3.258, 16.017], [7.337, 7.52, 18.65], [8.029, 4.857, 15.788], [0.883, 0.571, 14.013], [0.907, 2.626, 20.024], [9.11, 9.99, 18.869], [3.817, 2.812, 18.756], [9.992, 6.22, 12.41], [3.793, 0.014, 15.058]]}, "run_times": ["melt and quench of 2 cells with the learned potential PET-MAD, 64 runs (169 atoms): 3,325 to 6,371 s each on 4 vCPUs (AMD EPYC, Intel Xeon).", "r²SCAN relaxation, 128 runs (169 atoms): 109 to 1,990 s each on 16 vCPUs (AMD EPYC, Intel Xeon).", "HSE06 single point, 4 runs (169 atoms): 419 to 728 s each on 16 vCPUs (AMD EPYC, Intel Xeon)."]}